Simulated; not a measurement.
{"formula": "YNiGe3", "space_group": "Cmmm", "property": "relaxed structure and formation energy", "method": {"name": "r²SCAN", "program": "dft", "known_error": "On alloys and other crystals with few anions or none in our tests, it missed measured formation enthalpies by 0.05 eV per atom and volumes by 1.5% on average. Its competing phases and elements may have used one too. Put on one zero, their energies agreed within 0.13 meV per atom in nine of ten, but about one magnetic run in fifty ended in another state."}, "notes": ["A learned potential took the relaxation's first steps, and DFT finished it. No distortion of lower symmetry was looked for, except any that an order of spins or orbitals brings, so the crystal may be unstable against one.", "The hull is built from a list of measured and predicted phases of these elements, in the same method. Most of those were relaxed by a learned potential and then loosely by DFT, which in a few left the potential's cell as it was.", "In our tests the cohesive energies of 22 transition metals missed by 0.4 eV per atom on average, and a compound carries its elements' errors in proportion.", "The states at the Fermi level are averaged over about 0.1 eV.", "A label such as Ge1 counts that element's sites, in the structure's order.", "The formation energy is relative to hcp Y (ferromagnetic in r²SCAN, unlike the real metal; the moments lower it by about 40 meV per atom), ferromagnetic fcc Ni and diamond Ge."], "values": {"formation_energy_eV_per_atom": -0.607, "energy_above_hull_meV_per_atom": 0, "cohesive_energy_eV_per_atom": 4.69, "band_gap_eV": 0.0, "states_at_fermi_level_per_eV_per_atom": 0.25, "unenhanced_sommerfeld_coefficient_mJ_per_K2_per_mol_of_atoms": 0.59, "density_g_per_cm3": 6.8, "volume_Å3_per_atom": 17.86, "magnetic_order": "none", "dimensions_of_bonding": 3, "is_polar": false, "nearest_neighbours_Å": {"Ni–Ge": 2.28, "Y–Ge": 3.06}, "neighbours": {"Y": "10 Ge (4 at 3.06, 4 at 3.14 and 2 at 3.21 Å) and 4 Ni at 3.15 Å", "Ni": "5 Ge (1 at 2.28, 2 at 2.33 and 2 at 2.34 Å) and 4 Y at 3.15 Å", "Ge1": "2 Ni at 2.34 Å, 1 Ge at 2.46 Å and 2 Y at 3.14 Å [4 more Ge at 2.88 Å]", "Ge2": "2 Ni at 2.33 Å, 1 Ge at 2.47 Å and 2 Y at 3.14 Å [4 more Ge at 2.88 Å]", "Ge3": "1 Ni at 2.28 Å, 2 Ge at 2.50 Å and 6 Y (4 at 3.06 and 2 at 3.21 Å)"}, "lowest_mixture_of_other_formulas": [{"formula": "YNiGe2", "space_group": "Cmcm", "share_of_atoms": 0.8, "formation_energy_eV_per_atom": -0.745, "structure_is_from": "the Materials Project"}, {"formula": "Ge", "share_of_atoms": 0.2}], "energy_above_that_mixture_meV_per_atom": -11}, "measured": ["Measurements find no magnetic order, down to 1.7 K, by magnetic susceptibility (quoted by Pikul and Gnida, arXiv:1103.0635, 2011).", "The measured Debye temperature is 236 K, from the heat capacity, on a single crystal (Mun et al., arXiv:1007.4245, 2010).", "The measured superconducting critical temperature is 0.46 K, by electrical resistivity and heat capacity, on a polycrystal (Pikul and Gnida, arXiv:1103.0635, 2011).", "The measured Sommerfeld coefficient is 3.6 mJ/K² per mole of formula units, from the heat capacity, on a single crystal (Mun et al., arXiv:1007.4245, 2010).", "Measured: Sommerfeld coefficient 0.72 mJ/(K² mol of atoms) (from the heat capacity, on a single crystal)."], "structure": {"cell": {"a": 4.073, "b": 21.48, "c": 4.082}, "sites": [["Y", "4i", 0, 0.1685, 0], ["Ni", "4j", 0, 0.39, 0.5], ["Ge", "4i", 0, 0.4428, 0], ["Ge", "4j", 0, 0.0574, 0.5], ["Ge", "4j", 0, 0.2837, 0.5]], "relaxed_in": "r²SCAN", "before_relaxation": {"source": "a calculated one from the Materials Project", "space_group": "Cmmm", "cell": {"a": 4.066, "b": 21.508, "c": 4.088}, "sites": [["Y", "4i", 0, 0.1687, 0], ["Ni", "4j", 0, 0.39, 0.5], ["Ge", "4i", 0, 0.4427, 0], ["Ge", "4j", 0, 0.0573, 0.5], ["Ge", "4j", 0, 0.2839, 0.5]]}}, "notes_on_the_results": {"notes": ["Learned potentials relaxed some other structures of this formula and put them higher, and DFT didn't calculate them. The nearest is in space group I4mm, and is estimated to lie about 100 meV per atom higher.", "The relaxed crystal is itself among the listed phases, one from the Materials Project, and the Materials Project or the COD lists a sample in its space group.", "No lower state came from starting with parallel or opposed spins."]}, "run_times": {"relaxation_and_ground_state": ["r²SCAN single point, 10 runs (10 atoms): from 8 s (243 k-points, light settings) to 27 s (243 k-points, spin-polarised, light settings) on 4 vCPUs (AMD EPYC), summing to 2.7 min.", "r²SCAN single point, 4 runs (20 atoms, spin-polarised, light settings): from 14 s (135 k-points) to 20 s (144 k-points) on 16 vCPUs (AMD EPYC), summing to 66 s.", "r²SCAN relaxation (10 atoms, 243 k-points, 5 steps): 10 s on 16 vCPUs (AMD EPYC).", "r²SCAN single point with band energies (10 atoms, 240 k-points, bands at 254 k-points): 14 s on 16 vCPUs (AMD EPYC).", "Together these used 35 vCPU-minutes."]}}